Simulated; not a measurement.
{"formula": "V2Mo3Al", "space_group": "C2/m", "property": "orbital make-up of the electronic states", "method": {"name": "r²SCAN, with Löwdin's projections of the states", "program": "our DFT code", "known_error": "In our tests on 61 crystals, our DFT code and VASP agreed within 0.05 eV on a centre and 1 point on a share nine times in ten, but another choice of orbitals often changes a share by 10 to 60% of itself, and typically moves a centre by 0.1 eV, or by 0.3 for an early metal's d and 0.7 for a metal's p."}, "notes": ["Our DFT code projects the states on free atoms' orbitals, made orthogonal by Löwdin's method, and our own script averages over energy, so counts and shares are approximate.", "A shell's centre is the mean energy of the middle 80% of its filled states, over all its element's atoms, and its marks are the means around their 10% and 90% points. Its count includes its share of the bonds, so a formally empty shell has one too.", "Energies are from the Fermi level, and states are counted down to −17 eV. A shell may have gaps between its marks, so its centre is a mean and needn't be a level. Weight in a distant band can pull a mark far out, and the centre too.", "Densities of states are of both spins, and are converged to about 5%, except beside narrow peaks and in dips. Those at the Fermi level are averaged over about 0.1 eV, so beside a steep edge they take in its tail.", "The rest of the states lies in shells that aren't named, such as most elements' outer s, or in no orbital, as between the atoms. Most metals' empty p shells aren't projected on, so their neighbours' counts and shares take in part of that weight."], "values": {"filled_shells": {"V 3d": {"electrons_per_atom": 3.9, "centre_eV": -1.52, "lower_mark_eV": -3.5, "upper_mark_eV": -0.3}, "Mo 4d": {"electrons_per_atom": 5.3, "centre_eV": -2.4, "lower_mark_eV": -4.2, "upper_mark_eV": -0.7}, "Al 3p": {"electrons_per_atom": 2.4, "centre_eV": -3.02, "lower_mark_eV": -5.4, "upper_mark_eV": -0.7}}, "states_at_the_fermi_level_per_eV_per_atom": 0.72, "mean_states_per_eV_per_atom_in_ranges_from_the_fermi_level": {"−1.5 to 0 eV": 1.11, "−0.3 to 0 eV": 0.85, "0 to 0.3 eV": 0.66, "0 to 1.5 eV": 0.63}, "shares_at_the_fermi_level_percent": {"V 3d": 49, "Mo 4d": 33, "Al 3p": 6, "the rest": 12}, "states_at_the_fermi_level_per_eV_per_atom_of_its_element": {"V 3d": 1.05, "Mo 4d": 0.48, "Al 3p": 0.26}}, "structure": {"cell": {"a": 12.998, "b": 4.389, "c": 7.511, "beta": 124.53}, "sites": [["V", "4i", 0.0368, 0, 0.2089], ["V", "4i", 0.2875, 0, 0.4436], ["Mo", "4i", 0.1243, 0, 0.6205], ["Mo", "4i", 0.2083, 0, 0.038], ["Mo", "4i", 0.4623, 0, 0.2926], ["Al", "4i", 0.3737, 0, 0.863]], "relaxed_in": "r²SCAN", "starting_structure": "a calculated one from the Alexandria database"}, "ground_state": {"method": "r²SCAN", "program": "our DFT code", "energy_above_hull_meV_per_atom": 85, "magnetic_order": "none"}, "notes_on_the_results": {"notes": ["Within 1.5 eV of the Fermi level the density of states, per eV and atom and averaged over about 0.1 eV, is highest (1.47) at −0.90 eV. Within 1.5 eV of the Fermi level it is lowest (0.44) at +0.60 eV."]}, "run_times": {"this_property": ["Our DFT code, r²SCAN single point with density of states (12 atoms, 9×9×9 k-mesh, 17×17×17 k-mesh for the density of states): 83 s on 16 vCPUs (AMD EPYC)."]}}